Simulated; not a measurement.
{"formula": "Ba3Sr4(BO3)3F5", "space_group": "P6_3mc", "property": "elastic stiffness", "method": {"name": "r²SCAN, from the stresses under strains of about 1% with the atoms relaxed, at 0 K", "program": "dft", "known_error": "In our tests of r²SCAN on semiconductors and insulators without moments, the bulk modulus was typically 6% from the measured one (167 crystals), and the shear modulus 4%, mostly too high (57)."}, "notes": ["The constants are the independent ones, in Voigt's notation, with x along a and y in the plane of a and b.", "The first three moduli are a polycrystal's, as Hill's means of Reuss's and Voigt's bounds, and they give the sound speeds and the Debye temperature. The hydrostatic bulk modulus is a single crystal's, in the limit of zero pressure. The minimum conductivity is Cahill's estimate of what vibrations alone would carry in the same solid fully disordered, at high temperature, and isn't the crystal's.", "An elastically stable crystal can still have unstable vibrations.", "The remaining notes are on the crystal's structure and ground state.", "A crystal with this formula and space group has been made, but this one began from another, predicted structure, and needn't have the same arrangement of atoms.", "The gap in r²SCAN is typically 20 to 30% too narrow, by our tests."], "structure": {"cell": {"a": 10.731, "c": 7.049}, "sites": [["Ba", "6c", 0.1409, 0.8591, 0], ["Sr", "2b", "1/3", "2/3", 0.2306], ["Sr", "6c", 0.4642, 0.5358, 0.6582], ["B", "6c", 0.1889, 0.8111, 0.4383], ["O", "6c", 0.1657, 0.8343, 0.6241], ["O", "12d", 0.0906, 0.402, 0.3444], ["F", "2a", 0, 0, 0.3994], ["F", "2b", "1/3", "2/3", 0.579], ["F", "6c", 0.4223, 0.5777, 0.9831]], "relaxed_in": "r²SCAN", "starting_structure": "a calculated one from the Materials Project"}, "values": {"bulk_modulus_GPa": 75.4, "shear_modulus_GPa": 38.9, "young_modulus_GPa": 99.6, "poisson_ratio": 0.28, "elastically_stable": true, "elastic_constants_GPa": {"C11": 118, "C12": 49.7, "C13": 50.8, "C33": 143, "C44": 43.0}, "density_g_per_cm3": 4.88, "hydrostatic_bulk_modulus_GPa": 75.1, "bulk_modulus_bounds_GPa": [75.1, 75.7], "shear_modulus_bounds_GPa": [38.6, 39.2], "universal_anisotropy_index": 0.08, "bulk_over_shear_modulus": 1.94, "young_moduli_along_x_y_z_GPa": [89.7, 89.7, 113], "linear_compressibilities_along_x_y_z_per_TPa": [4.91, 4.91, 3.49], "longitudinal_sound_speed_km_per_s": 5.1, "transverse_sound_speed_km_per_s": 2.82, "mean_sound_speed_km_per_s": 3.14, "debye_temperature_K": 383, "minimum_lattice_thermal_conductivity_W_per_m_K": 1.0}, "measured": ["Measured: density 4.814 g/cm³ (calculated from X-ray cell, X-ray diffraction)."], "ground_state": {"method": "r²SCAN", "program": "dft", "energy_above_hull_meV_per_atom": 0, "magnetic_order": "none"}, "run_times": {"this_property": ["r²SCAN relaxation in a fixed cell for the elastic constants, 5 runs (48 atoms, 36 k-points): from 55 s (4 steps) to 2.7 min (5 steps) on 16 vCPUs (Intel Xeon), summing to 9.6 min."]}}